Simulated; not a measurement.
{"formula": "Sc4FeZn3", "space_group": "P4/mmm", "property": "magnetic moments under pressure", "method": {"name": "r²SCAN, from cells of slightly less and more volume with the shape and atoms relaxed, at 0 K", "program": "dft", "known_error": "In our tests of r²SCAN on three strongly magnetic metals, the net moment's fall with pressure was within 12% of the measured one in two of them, but three times too small in YFe₂, and in 29 crystals whose d ln m/d ln V was 1 or more, another meta-GGA found no magnetic order in half, and typically differed by a factor of two in the rest."}, "notes": ["The remaining notes are on the crystal's structure and ground state.", "r²SCAN puts the magnetic metals Cr, Fe and Co too low in energy beside many of their compounds, so one that has been made can seem unstable, most of all where that element is among its competing phases.", "r²SCAN can give a metal moments that are too large, or that the real one lacks, and can choose the wrong order."], "caution": "The crystal's structure or ground state is in some doubt; see the notes after the results.", "values": {"log_moment_slope_with_log_volume": 1.32, "hydrostatic_bulk_modulus_GPa": 77.4}, "structure": {"cell": {"a": 3.293, "c": 13.317}, "sites": [["Sc", "2g", 0, 0, 0.116], ["Sc", "2g", 0, 0, 0.3735], ["Fe", "1c", 0.5, 0.5, 0], ["Zn", "1d", 0.5, 0.5, 0.5], ["Zn", "2h", 0.5, 0.5, 0.2458]], "relaxed_in": "r²SCAN", "starting_structure": "a calculated one from the Alexandria database"}, "ground_state": {"method": "r²SCAN", "program": "dft", "energy_above_hull_meV_per_atom": 51, "magnetic_order": "ferromagnetic", "kind_of_order_is_decided_in_this_method": false}, "notes_on_the_results": {"notes": ["With 2% less and more volume (steps of 0.02 in ln V), and the shape and atoms relaxed, in the same magnetic order, the pressure changes by +1.61 and −1.49 GPa, which is a bulk modulus of 77.4 GPa. Each 1% of volume changes a by 0.31% and c by 0.38%.", "The integral of the spin density's size, which is 0.50 μB per atom, changes by −2.84% when squeezed and by +2.44% when stretched, so d ln m/d ln V is 1.32. The net moment changes by −0.098 and +0.102 μB per formula unit.", "The remaining notes are on the crystal's structure and ground state.", "The magnetic order is undecided, since the lowest states are too close to rank with confidence."]}, "run_times": {"this_property": ["r²SCAN relaxation in a fixed cell, 7 runs (8 atoms, 676 k-points, spin-polarised): from 16 s (1 step) to 38 s (4 steps) on 16 vCPUs (AMD EPYC), summing to 2.7 min."]}}